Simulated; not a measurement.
{"formula": "ZnS", "space_group": "F-43m", "property": "relaxed structure and ground state", "method": {"name": "optB86b-vdW", "program": "VASP 6.6.1", "in_general": "The crystal is relaxed with density functional theory in VASP, a plane-wave PAW code, using optB86b-vdW, a nonlocal van der Waals functional, with spin. DFT starts from a learned potential's guess (PET-MAD or PET-OMat) where that lies near the starting structure, and from the starting structure too where the guess goes far. A few collinear magnetic orders are tried wherever a moment survives, and the relaxation keeps the starting symmetry unless such an order lowers it. All this is at 0 K, for perfectly ordered crystals, without zero-point energy, spin–orbit coupling or a Hubbard U. VASP gives the energies, forces and stresses, and our own optimiser moves the atoms and the cell, with the stress corrected for the finite cutoff."}, "structure": {"cell": {"a": 5.403}, "sites": [["Zn", "4a", 0, 0, 0], ["S", "4c", 0.25, 0.25, 0.25]], "relaxed_in": "optB86b-vdW", "starting_structure": "a measured one from the Crystallography Open Database", "before_relaxation": {"space_group": "F-43m", "cell": {"a": 5.409}, "sites": [["Zn", "4a", 0, 0, 0], ["S", "4c", 0.25, 0.25, 0.25]]}}, "values": {"volume_Å3_per_atom": 19.72, "density_g_per_cm3": 4.1, "formation_energy_eV_per_atom": -0.85, "band_gap_eV": 2.05, "least_direct_gap_eV": 2.05, "magnetic_order": "none"}, "measured": ["Measured at an unlisted temperature: a = 5.409 Å (Skinner, American Mineralogist 46, 1399, 1961; COD 9000107). The relaxed volume is 0.3% smaller."], "notes_on_the_results": {"notes": ["Relaxed ZnS: space group F-43m, 2 atoms in the primitive cell, 19.72 Å³ per atom, 4.10 g/cm³", "Neighbours: Zn has 4 S at 2.34 Å [ZnS₄ tetrahedron]. S has 4 Zn at 2.34 Å. The shortest Zn–Zn distance is 3.82 Å.", "Formation energy: −0.850 eV per atom, from hcp Zn (space group P6_3/mmc) and orthorhombic S₈ (space group Fddd).", "Magnetism: no moments survive from a start with parallel spins.", "Band gap (optB86b-vdW): 2.05 eV, direct, at Γ."]}, "run_times": {"this_calculation": ["VASP, optB86b-vdW single point, 2 runs (2 atoms): 14 s (5×5×5 k-mesh, spin-polarised, light settings) and 16 s (8×8×8 k-mesh) on 16 vCPUs.", "The learned potential PET-OMat, finite-difference Hessian to precondition DFT's relaxation (2 atoms): 7 s on 4 vCPUs (Intel Xeon).", "VASP, optB86b-vdW relaxation (2 atoms, 5×5×5 k-mesh, 3 steps): 32 s on 16 vCPUs (AMD EPYC).", "VASP, optB86b-vdW single point with band energies (2 atoms, 6×6×6 k-mesh, bands at 70 k-points): 13 s on 16 vCPUs (AMD EPYC).", "Together these used 20 vCPU-minutes."]}}